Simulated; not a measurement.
{"formula": "Y6Pd5Sn", "space_group": "Cmmm", "property": "Mössbauer parameters", "of": {"nucleus": "119Sn"}, "method": {"name": "r²SCAN", "program": "dft", "known_error": "In our tests its isomer shifts missed 27 measured ones by 0.12 mm/s on average, and its splittings were typically a quarter off, and too large for tin(II)."}, "notes": ["The parameters are for atoms at rest. Velocities are for the γ ray of 23.87 keV. The splitting has the sign of eQVzz, for the excited level's tabulated quadrupole moment Q of −132 mb (Stone, IAEA, INDC(NDS)-0833, 2021).", "The isomer shift is against CaSnO₃ or SnO₂, from the density at the nucleus by a straight line that is fitted to the measured shifts of 27 sites. How well it ranks similar crystals hasn't been tested.", "Spin–orbit coupling is left out, which can move the gradients at and beside Sn. In our tests it moved some heavy elements' by next to nothing, and Bi's in Bi₂Se₃ by over half.", "Where the asymmetry is near 1, the signs and Vzz's axis say little."], "structure": {"cell": {"a": 5.01, "b": 15.046, "c": 7.11}, "sites": [["Y", "4k", 0, 0, 0.2358], ["Y", "8n", 0, 0.3282, 0.2459], ["Pd", "2b", 0.5, 0, 0], ["Pd", "4i", 0, 0.1659, 0], ["Pd", "4j", 0, 0.1574, 0.5], ["Sn", "2c", 0.5, 0, 0.5]], "relaxed_in": "r²SCAN", "starting_structure": "a calculated one from the Alexandria database"}, "values": {"sites": {"Sn": {"isomer_shift_mm_per_s": 1.91, "quadrupole_splitting_mm_per_s": 0.36, "Vzz_1e21_V_per_m2": 3.75, "asymmetry": 0.99}}}, "ground_state": {"method": "r²SCAN", "program": "dft", "energy_above_hull_meV_per_atom": 73, "magnetic_order": "none"}, "notes_on_the_results": {"notes": ["At Sn the asymmetry is so near 1 that the quadrupole splitting and Vzz have no sign.", "By Löwdin's projections, Sn's valence shell holds 1.35 s and 3.27 p electrons, of which the p orbital along the axis of Vzz holds 1.07 electrons, and the two across it 1.10 each on average. These counts move charge from anions to cations, so they compare only between sites with like neighbours, and to about 0.03 electron. In our tests an imbalance of under 0.2 electron followed the gradient poorly. In a few test crystals an s electron was worth about +3.6 mm/s of shift, and a p electron −0.4."]}, "run_times": {"this_property": ["r²SCAN single point with electric field gradients (12 atoms, 648 k-points): 23 s on 16 vCPUs (Intel Xeon).", "r²SCAN single point with electric field gradients (12 atoms, 320 k-points): 60 s on 4 vCPUs (Intel Xeon).", "r²SCAN single point (12 atoms, 320 k-points): 77 s on 4 vCPUs (Intel Xeon).", "Together these used 15 vCPU-minutes."]}}